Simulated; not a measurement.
{"formula": "GaP2O6F", "space_group": "C2/c", "property": "band gap under pressure", "method": {"name": "r²SCAN, from cells of slightly less and more volume with the shape and atoms relaxed, at 0 K", "program": "dft", "known_error": "In our tests of r²SCAN on nine mostly stiff crystals without moments, the gap's dE/d ln V was on average 1.0 eV from the measured one and its dE/dP 7 meV per GPa, though a soft crystal's error per GPa can be many times that."}, "notes": ["The remaining notes are on the crystal's structure and ground state.", "The gap in r²SCAN is typically 20 to 30% too narrow, by our tests."], "caution": "Some of these results are doubtful; see the notes after them.", "values": {"gap_slope_with_pressure_meV_per_GPa": 155, "gap_slope_with_log_volume_eV": -8.75, "least_direct_gap_slope_with_log_volume_eV": -5.93, "hydrostatic_bulk_modulus_GPa": 56.3}, "structure": {"cell": {"a": 10.956, "b": 11.875, "c": 4.208, "beta": 111.11}, "sites": [["Ga", "4e", 0, 0.2237, 0.25], ["P", "8f", 0.2322, 0.4203, 0.5541], ["O", "8f", 0.1279, 0.1073, 0.369], ["O", "8f", 0.1324, 0.3369, 0.3649], ["O", "8f", 0.2045, 0.4575, 0.8809], ["F", "4e", 0, 0.774, 0.25]], "relaxed_in": "r²SCAN", "starting_structure": "a calculated one from the Alexandria database"}, "ground_state": {"method": "r²SCAN", "program": "dft", "energy_above_hull_meV_per_atom": 73, "band_gap_eV": 5.64, "magnetic_order": "none"}, "notes_on_the_results": {"notes": ["With 2% less and more volume (steps of 0.02 in ln V), and the shape and atoms relaxed, the pressure changes by +1.17 and −1.09 GPa, which is a bulk modulus of 56.3 GPa. Each 1% of volume changes a by 0.46%, b by 0.43% and c by 0.19%, and the angles too.", "The r²SCAN gap changes by +169 meV when squeezed and by −181 meV when stretched, so dE/d ln V is −8.75 eV and dE/dP is 155.3 meV per GPa.", "The least direct gap changes by +114 meV when squeezed and by −123 meV when stretched, so its dE/d ln V is −5.93 eV and its dE/dP is 105.3 meV per GPa.", "A small strain leads to a lower energy, so the structure may be unstable, and these results are for it with its symmetry kept."]}, "run_times": {"this_property": ["r²SCAN relaxation in a fixed cell, 7 runs (20 atoms, 160 k-points): from 15 s (2 steps) to 26 s (5 steps) on 16 vCPUs (AMD EPYC), summing to 2.5 min.", "r²SCAN single point with band energies, 3 runs (20 atoms, 36 k-points, bands at 62 k-points): 7 to 10 s each on 16 vCPUs (AMD EPYC), summing to 24 s.", "Together these used 46 vCPU-minutes."]}}